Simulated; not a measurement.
{"material": "amorphous Ge₂₉Sb₇Te₆₄", "nominal_atomic_percent": {"Ge": 29.0, "Sb": 7.0, "Te": 64.0}, "how_its_cells_were_made": "A learned potential (a NEP) cooled 6 melts of about 100 atoms (starting temperature 1200 K) at 0.7 to 6.3 K/ps, under 0.3 GPa, and another, PET-MAD, annealed them. VASP, in r²SCAN+rVV10 without spin, then relaxed each glass's atoms and volume at 0 K. The melts were cooled under a load, which was chosen to bring six trial glasses near their measured densities. So fast a quench leaves more disorder than a real glass has, and the composition may really crystallise or unmix.", "remarks": ["Some of these results are doubtful; see the notes after them."], "cell": "Number 5 of 5. One cell's values scatter about the glass's.", "atoms_in_the_cell": {"Ge": 29, "Sb": 8, "Te": 65}, "structure": {"method": "A learned potential's quench, last relaxed in r²SCAN+rVV10 by our DFT code.", "cubic_cell_side_angstrom": 15.178, "positions_angstrom": {"Ge": [[3.68, 5.89, 9.49], [10.89, 9.91, 12.23], [5.07, 6.8, 14.03], [0.52, 6.83, 0.11], [8.43, 9.03, 2.87], [15.06, 6.63, 5.21], [7.08, 9.59, 14.43], [11.94, 1.22, 14.47], [12.85, 0.16, 9.25], [9.89, 6.03, 14.9], [2.83, 4.21, 14.91], [2.66, 10.21, 14.55], [5.97, 14.82, 9.38], [13.63, 13.47, 6.31], [13.26, 14.38, 2.25], [13.31, 11.56, 10.25], [9.52, 14.21, 10.96], [1.51, 11.99, 2.72], [5.76, 1.11, 0.35], [11.83, 8.13, 3.88], [10.35, 6.55, 5.1], [12.07, 5.24, 12.19], [0.26, 9.7, 2.76], [10.59, 2.89, 6.84], [6.32, 9.88, 8.14], [5.01, 14.05, 3.17], [4.02, 2.92, 11.8], [12.83, 1.87, 12.26], [11.11, 11.73, 4.1]], "Sb": [[14.92, 12.68, 13.71], [1.98, 0.32, 9.32], [8.65, 14.72, 2.38], [2.59, 9.01, 7.61], [6.53, 6.54, 6.87], [5.55, 12.86, 11.19], [4.14, 2.86, 6.7], [5.65, 2.43, 4.15]], "Te": [[2.23, 6.12, 13.23], [1.87, 8.31, 4.83], [2.48, 12.71, 0.3], [6.13, 9.19, 1.63], [1.73, 2.57, 5.15], [12.73, 5.5, 9.66], [11.8, 13.0, 8.64], [6.82, 14.69, 4.9], [8.85, 11.42, 14.26], [12.3, 3.08, 1.05], [5.71, 9.23, 5.71], [4.42, 11.43, 9.01], [10.73, 8.93, 1.59], [5.77, 4.82, 12.3], [13.52, 7.51, 7.02], [11.71, 1.18, 3.08], [12.67, 10.03, 5.47], [12.66, 9.1, 10.15], [14.17, 0.86, 7.15], [7.05, 3.77, 8.12], [11.0, 1.73, 10.36], [7.96, 0.39, 12.86], [8.73, 10.8, 8.16], [14.12, 10.46, 0.12], [8.41, 14.88, 8.56], [11.99, 7.35, 13.71], [10.07, 14.57, 14.69], [4.66, 5.01, 3.27], [2.72, 1.84, 13.79], [12.26, 12.45, 12.49], [2.39, 8.56, 1.42], [4.13, 14.95, 7.47], [6.19, 1.79, 10.84], [0.24, 4.42, 6.54], [8.1, 6.59, 3.79], [3.63, 12.15, 4.27], [11.17, 14.09, 5.24], [5.39, 4.56, 0.63], [8.6, 11.25, 10.96], [14.53, 0.1, 11.32], [3.71, 5.8, 6.77], [8.54, 11.23, 4.28], [14.32, 0.05, 15.16], [7.93, 7.34, 13.34], [3.07, 14.23, 11.67], [3.68, 1.0, 2.39], [0.59, 11.04, 7.24], [10.09, 4.9, 8.82], [6.37, 13.52, 0.97], [9.68, 7.37, 7.54], [11.95, 12.2, 1.6], [9.89, 4.03, 12.9], [4.79, 9.89, 13.01], [13.8, 6.72, 2.87], [0.21, 14.11, 3.75], [6.11, 7.62, 9.53], [1.48, 7.44, 9.62], [0.58, 9.66, 13.03], [14.26, 3.92, 12.86], [8.21, 3.45, 5.62], [2.31, 3.23, 9.83], [7.95, 2.15, 1.68], [11.75, 4.37, 4.98], [0.66, 12.18, 9.73], [1.12, 4.61, 1.59]]}}, "density": {"method": "The volume that VASP's r²SCAN+rVV10 gave after the learned potential's quench.", "known_error": "It was about 4% under the measured density in 32 chalcogenide glasses and films.", "g_per_cm3": 5.4}, "thermal_conductivity": {"method": "Calculated by the harmonic theory of Allen and Feldman, in r²SCAN+rVV10 without spin, by our plane-wave PAW DFT code. That relaxed the cell's atoms again at its volume, to 0.003 eV/Å, and found its force constants by perturbation theory, at 300 eV and Γ. They were interpolated to 4×4×4 wavevectors, with the long-ranged forces of the Born charges. A mode's diffusivity sums its couplings to the others by the heat flux, and we gave that sum's delta function a Gaussian's standard deviation of 0.28 meV, which is four spacings of the lower half of the modes. The modes have Bose–Einstein statistics, and the structure is frozen at every temperature. Anharmonicity, the long free paths of sound waves, any electrons' heat and a film's interfaces are left out.", "known_error": "It usually reads low, and it failed its check on changes. For about 35 chalcogenide glasses and films at room temperature, it gave a median of about 0.75 of the measured value, and 0.6 to 1.15 for eight in ten. Most bulk selenides read about 0.7, as did Ge₂Sb₂Te₅, the best-measured film, while one laboratory's films and two Te-rich glasses mostly read high. It followed the changes among bulk Ge–Ga–Se glasses, but among like tellurides it did worse than assuming none. Other temperatures are unchecked, and many such glasses soften or crystallise below 600 K.", "at_300_k_w_per_m_k": 0.133, "along_x_y_and_z_at_300_k_w_per_m_k": [0.132, 0.142, 0.124], "by_temperature_w_per_m_k": {"100 K": 0.125, "150 K": 0.129, "200 K": 0.131, "250 K": 0.132, "300 K": 0.133, "400 K": 0.133, "500 K": 0.133, "600 K": 0.133}}, "dielectric_response": {"method": "Perturbation theory in r²SCAN+rVV10 by our DFT code, on one shifted k-point, with the ions' part from the harmonic modes at Γ. One soft mode can dominate that part in a cell.", "known_error": "These weren't checked against measurements, and defect levels in a quenched cell's gap can inflate them. In 99 chalcogenide cells the electronic constant was a median 6% above that of a method in VASP, and the static one 9%. In this cell, the program warned that the k-points may be too few for this response.", "electronic_dielectric_constant": 17.2, "static_dielectric_constant": 32.1, "mean_born_charges_e": {"Ge": 2.21, "Sb": 3.58, "Te": -1.42}}, "notes_on_the_results": {"remarks": ["3 of the 6 melts showed Bragg peaks at first, and ended amorphous only when cooled again, faster.", "1 of the 6 melts ended with crystallites or stacked layers, and is left out."]}, "run_times": ["r²SCAN+rVV10 relaxation, perturbation theory with a field and Allen–Feldman sums in our DFT code (102 atoms): 4,013 s on 16 vCPUs (AMD EPYC)."]}